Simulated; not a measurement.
{"formula": "AgMn2GeTe4", "space_group": "I-42m", "property": "lattice thermal conductivity", "of": {"temperature_K": 600}, "method": {"name": "the phonons' Boltzmann equation with three-phonon, four-phonon and isotope scattering but none by electrons or spins, and wave-like tunnelling between branches, on forces from r²SCAN+rVV10", "program": "The DFT code, phono3py 4.13 and FourPhonon 1.3, with our own scripts for the force constants", "known_error": "In our tests near 300 K, some in PBEsol, crystals that were too anharmonic for this method or had imaginary modes came out at 0.3 to 4 times the measured value."}, "notes": ["The crystal is taken as perfectly ordered, and any mixing of its elements on one kind of site, as in a solid solution, would usually lower the conductivity, and greatly if their masses differ widely.", "The forces are those of the ferromagnetic state that was calculated, at 0 K. Heat that the spins carry is left out, and so is their scattering of phonons. That scattering would lower the lattice's part, above all where the spins are disordered. In r²SCAN+rVV10 the crystal has no gap, or one of under 0.1 eV. Heat that electrons carry, which is most of a good metal's, is left out, and so is their scattering of phonons. In our test, InAs, InSb and black phosphorus, whose calculated gaps are under 0.1 eV, came within 13% of their measured conductivities. Cu, TiC and θ-TaN came within 15% of the lattice's part in published calculations that have that scattering, but W was 4 times as high. Al was about 2 to 3.5 times as high as published even without it. TiN, HfN, TaC and NbC, which were checked for their high values, were 4 to 9 times as high as published lattice parts.", "The supercells' electrons are smeared by 0.2 eV, which weakens any anomaly that comes from the Fermi surface.", "Wavevectors q are in the reciprocal axes of the conventional cell.", "The values leave out spin–orbit coupling.", "The remaining notes are on the crystal's structure and ground state.", "r²SCAN+rVV10 can give a metal moments that are too large, or that the real one lacks, and can choose the wrong order."], "caution": "Some of these results are doubtful; see the notes after them.", "structure": {"cell": {"a": 6.35, "c": 12.397}, "sites": [["Ag", "2a", 0, 0, 0], ["Mn", "4d", 0, 0.5, 0.25], ["Ge", "2b", 0, 0, 0.5], ["Te", "8i", 0.2462, 0.2462, 0.3715]], "relaxed_in": "r²SCAN+rVV10", "starting_structure": "a calculated one from the Alexandria database"}, "values": {"conductivity_W_per_m_K": null}, "ground_state": {"method": "r²SCAN+rVV10", "program": "dft", "energy_above_hull_meV_per_atom": 72, "magnetic_order": "ferromagnetic"}, "notes_on_the_results": {"notes": ["The conductivity isn't settled, since in displacements as large as thermal motion's at 600 K the cubic forces are 35.4% of the harmonic ones, and we trust force constants of the lattice at rest only up to 30%. Its phonons' widths are on average 7.2% of their frequencies. The fitted force constants give no imaginary phonon.", "The solution itself came to 0.66 W/(m K), as a mean over directions. That and the figures below may be far off, and count as no values. In our tests, crystals that were too anharmonic mostly came out at 0.4 to 0.9 times their measured conductivities, but CuI at 4 times. The force constants were fitted to the forces in 140 randomly displaced supercells, without the long-range forces of Born charges, which need a gap.", "By direction, the solution came to 0.68 W/(m K) in the plane of a and b, and 0.63 along c.", "The heat capacity is 1.31 MJ/(m³ K). In displacements as large as classical thermal motion's, the cubic forces are 35% of the harmonic ones. The strongest bonds set that figure, which says little of a loosely held atom. Over all the modes, most of which carry little heat, the phonons' widths are on average 7.2% of their frequencies, and would be 2.5% without four-phonon scattering. Four-phonon collisions make 38% of the scattering of those that carry the heat.", "Half of the heat is carried by phonons below 23 cm⁻¹, and nine tenths below 76, in a spectrum that reaches 202 and whose widest gap runs from 129 to 175. Half is carried by free paths of over 11 nm, in modes that hold 1.1% of the heat capacity. Half is carried by phonons that are faster than 1.3 km/s, and half by those that live longer than 8.1 ps. These medians follow whichever modes still carry the heat, so more scattering can raise them.", "By frequency, in steps of 20 cm⁻¹ from zero, the shares of the heat are 42, 28, 14, 7, 4 and 4%, with 1% above 120. By branch, counted from the lowest at each wavevector, the first 6 carry 23, 24, 17, 3, 7 and 3%, and the other 18 together 23%.", "These are the 8 modes with the largest shares of the heat on this mesh of 1,210 wavevectors, each with its number of equivalent wavevectors, its frequency, speed and lifetime, and their joint share: branch 3 at q = (1/11, 0, 0), ×4, 15 cm⁻¹, 3.1 km/s, 35 ps, 5.7%; branch 3 at q = (0, 0, 1/5), ×2, 16 cm⁻¹, 3.0 km/s, 44 ps, 4.0%; branch 2 at q = (1/11, 0, 0), ×4, 8 cm⁻¹, 1.6 km/s, 84 ps, 3.6%; branch 1 at q = (1/11, 0, 1/5), ×8, 8 cm⁻¹, 1.1 km/s, 63 ps, 2.6%; branch 2 at q = (1/11, 0, 1/5), ×8, 11 cm⁻¹, 1.6 km/s, 32 ps, 2.5%; branch 3 at q = (1/11, 0, 1/5), ×8, 23 cm⁻¹, 3.0 km/s, 8.1 ps, 2.4%; branch 3 at q = (1/11, 1/11, 0), ×4, 22 cm⁻¹, 3.0 km/s, 16 ps, 2.3%; branch 1 at q = (1/11, 0, 0), ×4, 7 cm⁻¹, 1.5 km/s, 56 ps, 2.1%. The modes nearest Γ also stand for the longer waves that the mesh misses, so their shares, and those of the lowest frequencies, depend on the mesh. The four-phonon rates are sampled at random, so the lifetime and share of a mode that is scattered mostly that way can be far off.", "It would be 82% higher without four-phonon scattering, the same with one isotope of each element, and 1% lower by relaxation times, which treat every collision as resisting the flow. The rise without four-phonon scattering is more than those collisions' share suggests, partly since it rests on modes with little other scattering, which are sampled coarsely. Tunnelling between modes gives 16% of it, or 0.11 W/(m K), which is left out of the shares of the heat above. Our own correction for the longest sound waves, which phono3py's mesh samples poorly, gives 11% of the conductivity. In grains of 100 nm, whose walls scatter every phonon, it is 0.54 W/(m K), or 82% as much. That includes 0.11 W/(m K) of tunnelling, which was calculated again with the walls' scattering added to the modes' widths. Of the heat in those grains, tunnelling aside, half is carried below 28 cm⁻¹ and nine tenths below 84, and the lowest three branches carry 55%. With tunnelling, the conductivity within such a grain is 0.56 W/(m K) along a, 0.56 along b and 0.51 along c. Tunnelling isn't calculated again for the mean values without four-phonon scattering and with one isotope of each element, but is held at 0.11 W/(m K).", "By the fitted force constants, the lowest optical mode at Γ is 33 cm⁻¹, moving the atoms mostly perpendicular to c, with 51% of its kinetic energy on Te, 34% on Ag and 15% on Mn; and the lowest mode of the waves that double the cell, at the zone-boundary point q = (0, 0, 1), is 26 cm⁻¹, with 70% of its kinetic energy on Te and 25% on Mn. Under 40 cm⁻¹ the fit can be off by tens of cm⁻¹, and can hide a weak instability. A mode can be low because its atoms are heavy, so these shares needn't show which atom is held most loosely.", "At 600 K its phonons are strongly damped. Heat then also shifts their frequencies, which is left out, and can change the value by a third or more.", "A separate calculation of its harmonic spectrum, by frozen waves, found no imaginary mode at its own wavevectors.", "The remaining notes are on the crystal's structure and ground state.", "The ground state's bands, in r²SCAN+rVV10, touch or overlap only slightly, and that functional can close a real gap."]}, "run_times": {"this_property": ["Drawing of randomly displaced supercells: 1 s on 4 vCPUs (AMD EPYC).", "r²SCAN+rVV10 single point, 144 runs (spin-polarised): from 38 s (24 atoms, 32 k-points) to 3.2 min (40 atoms, 24 k-points) on 16 vCPUs, summing to 3.2 h.", "phono3py and FourPhonon, phonon Boltzmann transport with three-phonon scattering and randomly sampled four-phonon processes, after a fit of force constants to given forces (8 atoms, 1,210 three-phonon q-points): 2.5 min on 16 vCPUs (Intel Xeon).", "Together these used 52 vCPU-hours."]}}